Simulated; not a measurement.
{"formula": "Ca2LaNbO6", "space_group": "Pc", "property": "point defect", "of": {"defect": "Li on Ca's site", "site": ["Ca", "2a", 0.2284, 0.2478, 0.7461]}, "method": {"name": "DD-RSH-CAM supercell at one k-point, with the atoms held where r²SCAN left them after a search in PBEsol, and corrected for its size", "program": "VASP 6.6.1, with our DFT code for the band gap and the permittivities, and pydefect 0.10.1 for the correction", "known_error": "Four deep acceptors' levels were 0.4 to 1.2 eV deeper than measured."}, "notes": ["Each charge's spin was chosen at a k-point that splits degenerate levels, and in PBEsol unless another came close there, so a higher one may be the true one. This Li has no valence electron left to give once the defect's charge is −1, so at +1 the further holes are on the host's atoms. Only the nearest neighbours are listed, so longer bonds may be left out.", "The remaining notes are on the crystal's structure and ground state.", "In a wide-gap oxide of Ti, V, Nb, Ta, Mo or W, the gap in r²SCAN is typically 0 to 15% below the measured edge of absorption, by our tests."], "caution": "Some of these results are doubtful; see the notes after them.", "values": {"host_band_gap_eV": 6.41, "stable_charges": [3, 2, 1, -1], "transition_levels": [{"charges": "+3/+2", "above_valence_band_eV": 1.65, "below_conduction_band_eV": 4.76}, {"charges": "+2/+1", "above_valence_band_eV": 1.94, "below_conduction_band_eV": 4.46}, {"charges": "+1/-1", "above_valence_band_eV": 2.09, "below_conduction_band_eV": 4.32}]}, "structure": {"cell": {"a": 5.658, "b": 5.903, "c": 9.924, "beta": 124.66}, "sites": [["Ca", "2a", 0, 0.1942, 0], ["Ca", "2a", 0.2284, 0.2478, 0.7461], ["La", "2a", 0.461, 0.3036, 0.4913], ["Nb", "2a", 0.7265, 0.2474, 0.2437], ["O", "2a", 0.0674, 0.0676, 0.2998], ["O", "2a", 0.3893, 0.4273, 0.1934], ["O", "2a", 0.4823, 0.0314, 0.6762], ["O", "2a", 0.617, 0.2978, 0.0165], ["O", "2a", 0.8454, 0.1949, 0.4751], ["O", "2a", 0.9694, 0.4706, 0.8139]], "relaxed_in": "r²SCAN", "starting_structure": "a guess, made by putting other elements into another crystal's structure, and relaxing or resizing it with learned potentials"}, "ground_state": {"method": "r²SCAN", "program": "our DFT code", "energy_above_hull_meV_per_atom": 0, "magnetic_order": "none"}, "notes_on_the_results": {"notes": ["Charges from +3 to −1 were calculated, in a supercell of 80 atoms whose images lie 11.3 Å apart. There, at one mean-value k-point, away from Γ, VASP relaxed 18 defect structures with PBEsol, and then, with r²SCAN, the best at each charge that the defect held. A relaxation stops, often at its first step in the second functional, once it is predicted to gain under 4 meV more in the first or 8 meV in the second, and that gain is counted. One that runs out of steps may have up to 50 meV left. The size correction (after Kumagai and Oba) uses a static permittivity of 25 to 46 by axis. Of two sites it is on the one that is lowest at a charge of −1, by 0.21 eV in PBEsol. Its other charges were started only there, and on another site its levels may differ.", "VASP then ran DD-RSH-CAM on five of the defect's structures and on the perfect cell, with the atoms held. Those are the states that were stable in r²SCAN or might become so, and the hybrid hasn't tested any other charge. The valence-band top is the perfect cell's highest level, moved by r²SCAN's step from its k-point to the true top, and the gap of 6.4 eV is DD-RSH-CAM's by our DFT code. DD-RSH-CAM's share of exact exchange falls from 100% at short range to 23% at long range, which is the inverse of the crystal's electronic permittivity, and is half way between at 0.3 Å. Where a band edge is made of d levels whose shell isn't full, DD-RSH-CAM's gap can be far too wide: by 1 to 3 eV in the monoxides from MnO to NiO (Liu et al., 2020, J. Phys.: Condens. Matter 32, 015502). In our tests it is 0.7 eV too wide in TiO₂, whose shell is empty, and in LiCoO₂, whose cobalt has no moment, it is 6.5 eV where HSE06 gives 4.2.", "As the Fermi level rises through the gap, the defect's charge goes from +3 to +2, then +1, then −1. (+3/+2) lies 1.65 eV above the valence-band top and 4.76 eV below the conduction-band bottom. (+2/+1) lies 1.94 eV above the valence-band top and 4.46 eV below the conduction-band bottom. (+1/−1) lies 2.09 eV above the valence-band top and 4.32 eV below the conduction-band bottom. It takes more than one electron at once (negative U), and there the charge 0 lies 0.19 eV higher.", "Counting from the valence-band top, the study from r²SCAN's energies, in HSE06's gap of 5.1 eV, has (+3/+2) at 0.81 eV; (+2/+1) at 0.98 eV; (+1/−1) at 1.07 eV. That puts (+3/+2) 4.29 eV, (+2/+1) 4.12 eV and (+1/−1) 4.03 eV below HSE06's conduction-band bottom.", "At a charge of −1, it has 6 O at 2.09 to 2.38 Å, where Ca had 6 O at 2.27 to 2.33 Å. At a charge of +1, it has 5 O at 1.95 to 2.20 Å, where Ca had 6 O at 2.27 to 2.33 Å (of which 1 O is now 2.65 Å away), and lies 0.4 Å off the site, and one O atom has moved 1.2 Å off its site, and two O have formed a bond of 1.51 Å. At a charge of +2, with one unpaired electron and 93% of the atoms' spin on two O, it has 5 O at 1.92 to 2.22 Å, where Ca had 6 O at 2.27 to 2.33 Å (of which 1 O is now 2.67 Å away), and lies 0.5 Å off the site, and one O atom has moved 1.3 Å towards the defect's site, and two O have formed a bond of 1.35 Å. At a charge of +3, with two unpaired electrons and 90% of the atoms' spin on four O, it has 5 O at 1.92 to 2.22 Å, where Ca had 6 O at 2.27 to 2.33 Å (of which 1 O is now 2.59 Å away), and lies 0.5 Å off the site, and one O atom has moved 1.3 Å towards the defect's site, and two O have formed a bond of 1.36 Å.", "At a charge of +3, DD-RSH-CAM leaves a force of 2.9 eV/Å, net of any in the perfect cell, on an atom, so that state might gain up to some tenths of an eV by relaxing.", "In the study in r²SCAN, the last hole at a charge of +3 is bound hardly more deeply, if at all, than one that traps itself in the perfect crystal, which gains 0.72 eV with its self-interaction avoided. So it may belong or pass to the host, and that charge may not be stable."]}, "run_times": {"this_property": ["Our DFT code, r²SCAN DFPT permittivity and Born charges with their ground state (20 atoms, 36 k-points, further k-points of its own for the field's response): 22 s on 16 vCPUs (AMD EPYC).", "Our DFT code, RPA@r²SCAN dielectric matrix at one q-point with its ground state (20 atoms, 2 k-points, 1,137 empty bands, 150 eV screening cutoff): 20 s on 16 vCPUs (AMD EPYC).", "Our DFT code, DD-RSH-CAM single point (20 atoms, 24 k-points): 74 s on 16 vCPUs (AMD EPYC).", "Our DFT code, DD-RSH-CAM's screened stand-in single point with band energies (20 atoms, 24 k-points, bands at 3 k-points): 84 s on 16 vCPUs (AMD EPYC).", "Our DFT code, r²SCAN single point (20 atoms, 36 k-points): 14 s on 4 vCPUs (AMD EPYC).", "Our DFT code, HSE06 single point with band energies (20 atoms, 24 k-points, bands at 3 k-points): 99 s on 16 vCPUs (AMD EPYC).", "Our DFT code, r²SCAN single point with band energies (20 atoms, 80 k-points, bands at 4 k-points): 27 s on 4 vCPUs (AMD EPYC).", "Our DFT code, r²SCAN DFPT Γ-point phonons, permittivity and Born charges with their ground state (20 atoms, 36 k-points, further k-points of its own for the field's response): 48 s on 16 vCPUs (AMD EPYC).", "pydefect, finite-size charge corrections, 32 runs: 2 to 4 s each on 4 vCPUs, summing to 99 s.", "Its runs, timed or not, include those on the perfect crystal, and the semilocal search for the defect's structures."]}}